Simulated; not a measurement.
{"formula": "AlCrW2O8", "space_group": "P2/c", "property": "Bader charges", "method": {"name": "r²SCAN+U (U = 1 eV on Cr and 3 eV on W), with Bader's analysis of the density", "program": "our DFT code", "known_error": "In our tests on over 100 crystals, our DFT code's and VASP's mean charges of an element differed by 0.01 e in the median, and by about 0.3 e at most, in perchlorates, where our DFT code's match a calculation with all the electrons."}, "notes": ["Sites are numbered by element in the order of the structure's list, and are given only where an element's atoms differ by 0.05 e or more.", "A Bader charge is not an oxidation state: in a salt it's usually smaller, and in an alloy it also counts how the atoms share the space.", "Our own script averages the atoms' charges, and gives any maximum of the density on a bond between two like atoms of a non-metal or metalloid to those atoms.", "The values leave out spin–orbit coupling.", "The remaining notes are on the crystal's structure and ground state.", "The gap in r²SCAN+U may be too narrow, but a U on Mo or W can also open a gap in a crystal that is really a metal.", "The magnetic orders were compared without spin–orbit coupling, which is strong on W, and can change which is lowest.", "r²SCAN+U can choose the wrong magnetic order, or give one to a crystal that really has none."], "caution": "The crystal's structure or ground state is in some doubt; see the notes after the results.", "structure": {"cell": {"a": 4.989, "b": 5.464, "c": 10.265, "beta": 118.2}, "sites": [["Al", "2e", 0, 0.15, 0.25], ["Cr", "2f", 0.5, 0.8594, 0.25], ["W", "4g", 0.2602, 0.338, 0.0032], ["O", "4g", 0.2025, 0.384, 0.6101], ["O", "4g", 0.2095, 0.1169, 0.138], ["O", "4g", 0.2688, 0.1227, 0.8643], ["O", "4g", 0.2951, 0.3716, 0.3778]], "relaxed_in": "r²SCAN+U (U = 1 eV on Cr and 3 eV on W)", "starting_structure": "a calculated one from the Materials Project"}, "values": {"mean_charges_e": {"Al": 2.6, "Cr": 1.92, "W": 2.9, "O": -1.29}, "charges_of_unlike_sites_e": {"O1": -1.23, "O2": -1.31, "O3": -1.28, "O4": -1.34}, "mean_basin_volumes_Å3": {"Al": 3.3, "Cr": 7.7, "W": 9.6, "O": 11.7}}, "ground_state": {"method": "r²SCAN+U", "program": "our DFT code", "energy_above_hull_meV_per_atom": 48, "magnetic_order": "antiferromagnetic"}, "notes_on_the_results": {"notes": ["The remaining notes are on the crystal's structure and ground state.", "A U works against bonds between atoms of Mo or W, and favours moments in their place: in our tests with r²SCAN, it removed the pairs of MoO₂'s measured structure, and took the real La₂Mo₂O₇ from 9 to 67 meV per atom above the hull. Here such atoms have moments and lie near enough to bond, so those moments, the structure and any gap may be false, and the crystal may seem more stable than it is."]}, "run_times": {"this_property": ["Our DFT code, r²SCAN+U single point with Bader charges (48 atoms, 80 k-points, spin-polarised): 2.5 min on 16 vCPUs (AMD EPYC)."]}}